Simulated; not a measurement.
{"molecule": "Ta(NMe2)4", "what": "The cross section and rate for the ionisation of tetrakis(dimethylamido)tantalum by electrons, with its polarisability, in the gas", "formula": "C8H24N4Ta", "ligands": {"NMe2": "dimethylamido"}, "about": "Each species is calculated as one molecule in vacuum, in its lowest form found. Molecules are chosen to fill series, and some have never been made.", "series": ["The ions of M(NMe2)4, in the gas", "The ions of TaX4, in the gas", "The ions of TaCl₄₋ₙ(NMe2)ₙ, in the gas", "The ions of Ta(NMe2)ₙ, in the gas"], "method": {"structure": "The lowest form found of the neutral, a doublet, from starts that the learned potential OrbMol-v2 proposed. It was relaxed in ωB97X-D3(BJ), in PySCF.", "cross_section": "The binary-encounter-Bethe (BEB) model of Kim and Rudd (Phys. Rev. A 50, 3954), a formula with no fitted constant, on the binding and kinetic energies of Hartree–Fock orbitals from PySCF 2.15.1. Those are in def2-TZVP. The level with the largest share (99%) of the orbital that ωB97X-D3(BJ)'s ion lacks is moved to ωB97M-V's vertical ionisation energy, as is any that lies above that, and the others keep Hartree–Fock's energies, which are often too deep. The rates depend strongly on those levels, so they're rougher than the peak. It's the total over all the ions that a collision gives, but leaves out excitation followed by autoionisation. Orbitals of like energies are listed together. Atoms beyond Ne have that basis uncontracted, and SBKJC core potentials, after Huo and Kim (Chem. Phys. Lett. 319, 576). Ionisation from those cores is left out.", "on_G₀W₀'s_levels": "The same sum, on ωB97X-D3(BJ)'s orbitals in that basis, with their binding energies from PySCF's G₀W₀ (density-fitted, by analytic continuation), and with no level moved. Each estimates a band of the photoelectron spectrum, without spin–orbit coupling, though beyond about 20 eV a real band often breaks up into satellites. Levels that DFT puts deeper than 40 eV only keep DFT's energies, and are marked so. A level's make-up is Löwdin's, in the free atoms' orbitals. Each spin has levels of its own, which only roughly stand for the ion's multiplets.", "dipole_and_polarisability": "ωB97M-V without its VV10 term, in PySCF, with all electrons in x2c-TZVPPall and diffuse functions. The polarisability is the electronic part alone, from the dipole in small static fields."}, "checks_against_measurements": ["On 1 measured peak cross section of a transition metal's compound, BEB on Hartree–Fock's levels is off by 0.30 Å² (2.0%), but that is too few to judge. BEB on G₀W₀'s levels is off by 9.7%.", "The rates, and the cross sections away from the peak, aren't checked.", "On 23 measured first photoelectron bands of transition metals' compounds (mostly closed shells), G₀W₀ is off by a mean of 0.25 eV (2.6%) and at most 0.7 eV, which passes the limit of 5% that was set beforehand. Their deeper levels aren't checked.", "On 16 measured polarisabilities (of hydrides, halides, three metallocenes and OsO4), ωB97M-V is off by a mean of 0.31 Å³ (3.6%), which passes the limit of 6% that was set beforehand, as do its trends. It had no case like this one, so this counts as unchecked."], "vertical_ionisation_energy_eV": {"ωB97M-V": 5.15, "PBE0-D3(BJ)": 5.04, "r²SCAN-D4": 4.93, "B2GP-PLYP-D3(BJ)": 4.86}, "Hartree–Fock_orbitals_[binding_eV,kinetic_eV,electrons]": [[7.2, 46.4, 1, "moved to the ionisation energy"], [8.7, 41.2, 2], [8.9, 41.8, 2], [9.3, 39.5, 2], [10.2, 36.6, 2], [12.3, 42.6, 4], [12.7, 39.2, 4], [13.6, 33.6, 8], [14.4, 27.4, 8], [15.9, 34.1, 6], [16.3, 32.7, 2], [16.4, 27.4, 6], [16.7, 26.4, 4], [16.8, 29.1, 4], [17.5, 27.2, 2], [22.2, 39.8, 8], [25.6, 36.7, 8], [31.7, 47.0, 8], [47.3, 46.1, 2], [48.5, 46.0, 2], [49.5, 45.5, 2], [87.1, 35.8, 2], [305.9, 436.0, 16], [422.3, 601.9, 8]], "BEB_cross_section_Å²": {"8 eV": 0.666, "10 eV": 1.49, "12 eV": 2.89, "15 eV": 5.85, "20 eV": 13.3, "30 eV": 24.6, "50 eV": 34.1, "70 eV": 36.3, "100 eV": 35.4, "200 eV": 28.2, "500 eV": 16.6, "1000 eV": 10.1}, "its_peak": {"eV": 75, "Å²": 36.3}, "BEB_rate_coefficient_for_Maxwellian_electrons_m³_per_s": {"kT = 2 eV": {"value": 2.3e-15, "with_the_methods'_highest_and_lowest_ionisation_energies": [2.3e-15, 2.6e-15]}, "kT = 3 eV": {"value": 1.1e-14, "with_the_methods'_highest_and_lowest_ionisation_energies": [1.1e-14, 1.2e-14]}, "kT = 5 eV": {"value": 5.4e-14, "with_the_methods'_highest_and_lowest_ionisation_energies": [5.4e-14, 5.6e-14]}, "kT = 10 eV": {"value": 2.6e-13, "with_the_methods'_highest_and_lowest_ionisation_energies": [2.6e-13, 2.6e-13]}}, "on_G₀W₀'s_levels": {"G₀W₀_levels_[binding_eV,kinetic_eV,electrons,make-up]": [[5.0, 44.9, 1, "88% Ta 5d"], [7.8, 42.8, 4, "74% N 2p"], [8.1, 40.6, 2, "71% N 2p"], [9.1, 37.2, 2, "51% N 2p, 24% Ta 5d"], [11.0, 44.2, 4, "42% N 2p, 21% C 2p"], [11.4, 40.4, 4, "40% N 2p, 22% C 2p"], [12.7, 34.0, 8, "53% C 2p, 34% H 1s"], [13.5, 28.0, 8, "59% C 2p, 38% H 1s"], [14.6, 34.9, 6, "49% C 2p, 28% N 2p"], [15.0, 28.1, 6, "51% C 2p, 25% H 1s"], [15.0, 33.8, 2, "45% C 2p, 26% N 2p"], [15.2, 26.5, 4, "50% C 2p, 24% H 1s"], [15.3, 29.2, 4, "49% C 2p, 24% H 1s"], [15.9, 27.1, 2, "46% C 2p, 24% N 2p"], [19.6, 40.8, 8, "32% H 1s, 22% C 2s"], [22.5, 37.9, 8, "48% C 2s, 32% H 1s"], [26.8, 47.6, 8, "42% N 2s, 27% C 2s"], [43.2, 46.0, 3, "96% Ta 5p", "DFT's"], [43.9, 45.8, 3, "96% Ta 5p", "DFT's"], [77.8, 36.4, 2, "96% Ta 5s", "DFT's"], [279.9, 435.5, 16, "99% C 1s", "DFT's"], [391.3, 601.4, 8, "100% N 1s", "DFT's"]], "BEB_cross_section_Å²": {"8 eV": 0.85, "10 eV": 2.54, "12 eV": 4.53, "15 eV": 8.76, "20 eV": 18.0, "30 eV": 30.9, "50 eV": 40.8, "70 eV": 42.6, "100 eV": 41.1, "200 eV": 32.3, "500 eV": 18.8, "1000 eV": 11.3}, "its_peak": {"eV": 70, "Å²": 42.6}, "BEB_rate_coefficient_for_Maxwellian_electrons_m³_per_s": {"kT = 2 eV": 3.4e-15, "kT = 3 eV": 1.6e-14, "kT = 5 eV": 7.5e-14, "kT = 10 eV": 3.3e-13}, "agreement": "Its first level, at 4.99 eV, is 3% below ωB97M-V's vertical ionisation energy without its spin–orbit shift. Its peak is 17% above that on Hartree–Fock's levels, and its rate at kT = 3 eV is 47% above theirs."}, "in_ωB97M-V": {"dipole_moment_D": 0.0, "mean_polarisability_Å³": 28.0}, "atoms_in_ωB97X-D3(BJ)_Å": "Ta 0.000 0.000 0.000; C 2.124 -0.840 -2.015; N 1.038 0.073 -1.708; C 0.620 0.842 -2.865; H 3.033 -0.297 -2.342; H 1.855 -1.549 -2.823; H 2.392 -1.430 -1.123; H 0.299 0.191 -3.703; H 1.438 1.487 -3.244; H -0.227 1.497 -2.605; C 2.621 -0.007 1.551; N 1.251 -0.483 1.483; C 0.819 -1.097 2.725; H 2.767 0.725 2.370; H 3.333 -0.839 1.722; H 2.903 0.484 0.605; H -0.234 -1.412 2.650; H 1.421 -1.995 2.967; H 0.904 -0.402 3.584; C -2.741 -1.106 -0.734; N -1.451 -1.371 -0.123; C -1.237 -2.785 0.124; H -2.854 -0.029 -0.938; H -2.866 -1.648 -1.692; H -3.575 -1.412 -0.072; H -1.311 -3.385 -0.806; H -0.236 -2.952 0.553; H -1.980 -3.191 0.838; C -2.003 1.957 1.197; N -0.839 1.782 0.348; C -0.201 3.043 0.018; H -2.789 2.553 0.692; H -2.441 0.979 1.454; H -1.753 2.477 2.143; H 0.697 2.869 -0.596; H 0.111 3.600 0.924; H -0.878 3.704 -0.558", "run_times": ["ωB97X-D3(BJ) relaxations of a neutral species, with its vibrations, and its single points in four functionals and with spin–orbit coupling, and its ions at that structure, its Hartree–Fock orbitals and its dipole in small fields, in PySCF (37 atoms): 5,043 s on 16 vCPUs (AMD EPYC).", "ωB97X-D3(BJ) single points of a neutral and its cation, with the neutral's Hartree–Fock orbitals and G0W0 levels, in PySCF (37 atoms): 871 s on 32 vCPUs (AMD EPYC)."]}